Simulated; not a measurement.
{"formula": "Ca3Pd3Ga8", "space_group": "Immm", "property": "orbital make-up of the electronic states", "method": {"name": "r²SCAN, with Löwdin's projections of the states", "program": "our DFT code", "known_error": "In our tests on 61 crystals, our DFT code and VASP agreed within 0.05 eV on a centre and 1 point on a share nine times in ten, but another choice of orbitals often changes a share by 10 to 60% of itself, and typically moves a centre by 0.1 eV, or by 0.3 for an early metal's d and 0.7 for a metal's p."}, "notes": ["Our DFT code projects the states on free atoms' orbitals, made orthogonal by Löwdin's method, and our own script averages over energy, so counts and shares are approximate.", "A shell's centre is the mean energy of the middle 80% of its filled states, over all its element's atoms, and its marks are the means around their 10% and 90% points. Its count includes its share of the bonds, so a formally empty shell has one too.", "Energies are from the Fermi level, and states are counted down to −12 eV, or −17 for Ga 4s and Ga 4p. A shell may have gaps between its marks, so its centre is a mean and needn't be a level. Weight in a distant band can pull a mark far out, and the centre too.", "Densities of states are of both spins, and are converged to about 5%, except beside narrow peaks and in dips. Those at the Fermi level are averaged over about 0.1 eV, so beside a steep edge they take in its tail.", "The rest of the states lies in shells that aren't named, such as most elements' outer s, or in no orbital, as between the atoms. Most metals' empty p shells aren't projected on, so their neighbours' counts and shares take in part of that weight.", "The empty d shell of Ca is projected on for the shares, and not for the counts.", "The d shell of Ca is wide enough to take in part of the neighbours' states, so its weight at the Fermi level can be too high."], "values": {"filled_shells": {"Pd 4d": {"electrons_per_atom": 9.4, "centre_eV": -3.31, "lower_mark_eV": -4.8, "upper_mark_eV": -1.9}, "Ga 4s": {"electrons_per_atom": 1.1, "centre_eV": -6.62, "lower_mark_eV": -9.5, "upper_mark_eV": -2.0}, "Ga 4p": {"electrons_per_atom": 2.4, "centre_eV": -3.09, "lower_mark_eV": -7.5, "upper_mark_eV": -0.6}}, "states_at_the_fermi_level_per_eV_per_atom": 0.28, "mean_states_per_eV_per_atom_in_ranges_from_the_fermi_level": {"−1.5 to 0 eV": 0.44, "−0.3 to 0 eV": 0.28, "0 to 0.3 eV": 0.32, "0 to 1.5 eV": 0.27}, "shares_at_the_fermi_level_percent": {"Ga 4p": 57, "Ca 3d": 18, "Pd 4d": 12, "Ga 4s": 6, "the rest": 7}, "states_at_the_fermi_level_per_eV_per_atom_of_its_element": {"Ca 3d": 0.23, "Pd 4d": 0.16, "Ga 4s": 0.031, "Ga 4p": 0.28}}, "structure": {"cell": {"a": 4.245, "b": 9.799, "c": 12.519}, "sites": [["Ca", "2a", 0, 0, 0], ["Ca", "4i", 0, 0, 0.3225], ["Pd", "2d", 0.5, 0, 0.5], ["Pd", "4h", 0, 0.2299, 0.5], ["Ga", "8l", 0, 0.2815, 0.1232], ["Ga", "8l", 0, 0.364, 0.3248]], "relaxed_in": "r²SCAN", "starting_structure": "a calculated one from the Alexandria database"}, "ground_state": {"method": "r²SCAN", "program": "our DFT code", "energy_above_hull_meV_per_atom": 16, "magnetic_order": "none"}, "notes_on_the_results": {"notes": ["Within 1.5 eV of the Fermi level the density of states, per eV and atom and averaged over about 0.1 eV, is highest (0.51) at −1.00 eV. Within 1.5 eV of the Fermi level it is lowest (0.21) at +1.35 eV."]}, "run_times": {"this_property": ["Our DFT code, r²SCAN single point with density of states, 2 runs (14 atoms, 9×9×9 k-mesh, 17×17×17 k-mesh for the density of states): 1.9 to 2.2 min each on 16 vCPUs (AMD EPYC).", "Of these, the runs added for the analysis of the shells (methods run: r²SCAN) used 30 vCPU-minutes.", "Of these, the runs added for the analysis of the Fermi level (methods run: r²SCAN) used 35 vCPU-minutes.", "A calculation may also rest on runs that weren't added for it."]}}